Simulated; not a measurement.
{"formula": "ZrO2", "space_group": "P2_1/c", "property": "relaxed structure and ground state", "method": {"name": "vdW-DF-cx", "program": "VASP 6.6.1", "in_general": "The crystal is relaxed with density functional theory in VASP, a plane-wave PAW code, using vdW-DF-cx, a nonlocal van der Waals functional, with spin. DFT starts from a learned potential's guess (PET-MAD or PET-OMat) where that lies near the starting structure, and from the starting structure too where the guess goes far. A few collinear magnetic orders are tried wherever a moment survives, and the relaxation keeps the starting symmetry unless such an order lowers it. All this is at 0 K, for perfectly ordered crystals, without zero-point energy, spin–orbit coupling or a Hubbard U. VASP gives the energies, forces and stresses, and our own optimiser moves the atoms and the cell, with the stress corrected for the finite cutoff."}, "structure": {"cell": {"a": 5.115, "b": 5.246, "c": 5.266, "beta": 99.12}, "sites": [["Zr", "4e", 0.2226, 0.0423, 0.2904], ["O", "4e", 0.0537, 0.7406, 0.5174], ["O", "4e", 0.4224, 0.1494, 0.6708]], "relaxed_in": "vdW-DF-cx", "starting_structure": "a measured one from the Crystallography Open Database", "before_relaxation": {"space_group": "P2_1/c", "cell": {"a": 5.148, "b": 5.21, "c": 5.316, "beta": 99.21}, "sites": [["Zr", "4e", 0.2247, 0.0399, 0.2909], ["O", "4e", 0.051, 0.7401, 0.522], ["O", "4e", 0.432, 0.171, 0.658]]}}, "values": {"volume_Å3_per_atom": 11.63, "density_g_per_cm3": 5.87, "formation_energy_eV_per_atom": -3.585, "band_gap_eV": 3.67, "least_direct_gap_eV": 3.72, "magnetic_order": "none"}, "measured": ["Measured at 298 K: a = 5.148 Å, b = 5.210 Å, c = 5.316 Å and β = 99.21° (Suzuki-Muresan et al., Journal of Applied Crystallography, 2010; COD 2300296). The relaxed volume is 0.9% smaller. In the measured cell, the relaxed fractional coordinates put every atom within 0.15 Å of its measured place."], "notes_on_the_results": {"notes": ["Relaxed ZrO₂: space group P2_1/c, 12 atoms in the primitive cell, 11.63 Å³ per atom, 5.87 g/cm³", "Neighbours: Zr has 7 O at 2.06 to 2.24 Å. O1 has 4 Zr at 2.15 to 2.24 Å. O2 has 3 Zr (2 at 2.06 and 1 at 2.17 Å). The shortest Zr–Zr distance is 3.34 Å.", "Formation energy: −3.585 eV per atom, from hcp Zr (space group P6_3/mmc) and O₂ molecules.", "Magnetism: no moments survive from a start with parallel spins.", "Band gap (vdW-DF-cx): 3.67 eV, indirect, from Γ to the zone-boundary point k = (0.5, 0, 0). The least direct gap is 3.72 eV, at a point near k = (0.46, 0, 0.15). Here k is in the reciprocal axes of the conventional cell."]}, "run_times": {"this_calculation": ["VASP, vdW-DF-cx single point, 2 runs (12 atoms): 69 s (36 k-points, spin-polarised, light settings) and 1.8 min (144 k-points) on 16 vCPUs.", "The learned potential PET-OMat, finite-difference Hessian to precondition DFT's relaxation (12 atoms): 12 s on 4 vCPUs (AMD EPYC).", "VASP, vdW-DF-cx relaxation (12 atoms, 36 k-points, 4 steps): 2.2 min on 16 vCPUs (Intel Xeon).", "VASP, vdW-DF-cx single point with band energies (12 atoms, 72 k-points, bands at 179 k-points): 73 s on 16 vCPUs (AMD EPYC).", "Together these used 1.7 vCPU-hours."]}}